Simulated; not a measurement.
{"material": "amorphous Ta₈₂Si₁₈ oxide", "nominal_atomic_percent": {"O": 70.67, "Si": 5.28, "Ta": 24.05}, "how_its_cells_were_made": "The learned potential PET-MAD-S 1.6 cooled 6 melts of about 100 atoms (starting temperature 4100 to 4500 K) at 90 to 98 K/ps, with its pressure corrected to DFT's, to 45% of their starting temperature, and then to 300 K in a few ps. VASP, in r²SCAN+rVV10 without spin, then relaxed each glass's atoms and volume at 0 K. Springs kept the hot anions from pairing. So fast a quench leaves more disorder than a real glass has, and the composition may really crystallise or unmix.", "cell": "Number 5 of 6. One cell's values scatter about the glass's.", "atoms_in_the_cell": {"O": 70, "Si": 5, "Ta": 24}, "structure": {"method": "A learned potential's quench, last relaxed in r²SCAN+rVV10 by our DFT code.", "cubic_cell_side_angstrom": 11.192, "positions_angstrom": {"O": [[8.44, 8.64, 1.19], [8.1, 6.17, 2.58], [6.1, 6.69, 4.35], [1.07, 0.03, 10.43], [5.02, 3.07, 5.03], [2.37, 3.18, 1.97], [10.94, 9.9, 1.84], [3.95, 5.6, 5.35], [6.15, 5.7, 7.95], [8.53, 10.81, 6.97], [6.2, 8.1, 2.04], [0.22, 1.81, 5.96], [6.12, 9.26, 5.65], [5.73, 2.7, 1.03], [3.59, 7.95, 6.74], [0.38, 8.55, 10.76], [8.06, 8.33, 4.04], [10.58, 4.63, 7.28], [1.6, 8.67, 4.82], [8.18, 6.52, 6.49], [7.89, 1.33, 1.37], [0.11, 2.49, 9.72], [5.33, 4.77, 10.05], [4.76, 2.74, 8.47], [11.18, 0.36, 8.17], [5.11, 6.45, 0.69], [4.94, 8.71, 10.71], [0.03, 5.32, 9.68], [9.38, 3.62, 10.92], [5.89, 10.96, 0.5], [7.08, 8.53, 8.0], [4.14, 1.26, 2.5], [8.93, 10.96, 3.17], [2.04, 1.72, 4.03], [2.17, 6.17, 3.43], [7.04, 3.18, 7.03], [4.09, 8.28, 3.94], [8.77, 3.47, 2.33], [0.85, 4.0, 4.88], [0.47, 6.22, 1.05], [10.43, 7.39, 5.88], [8.66, 1.78, 5.21], [2.94, 5.6, 0.54], [6.87, 4.85, 0.85], [6.85, 1.84, 3.54], [8.32, 4.82, 8.86], [7.17, 7.11, 10.28], [10.42, 7.53, 2.94], [2.97, 7.43, 9.39], [6.34, 11.0, 8.82], [9.25, 6.31, 0.46], [7.14, 2.75, 9.99], [6.06, 0.63, 6.22], [4.61, 4.69, 2.59], [2.64, 8.78, 0.95], [1.9, 0.38, 1.69], [3.98, 0.81, 10.26], [7.17, 4.51, 4.67], [5.95, 10.53, 3.18], [0.05, 4.37, 2.49], [10.69, 10.38, 5.78], [10.73, 1.98, 3.47], [1.4, 8.89, 7.79], [9.75, 5.42, 4.34], [3.45, 3.24, 10.74], [9.52, 7.34, 9.04], [1.53, 6.36, 6.18], [3.82, 9.79, 8.62], [9.43, 2.33, 7.93], [2.28, 1.75, 8.69]], "Si": [[2.57, 1.63, 2.49], [0.69, 2.42, 4.55], [2.96, 8.52, 8.13], [0.88, 1.16, 9.26], [3.62, 2.21, 9.5]], "Ta": [[10.03, 5.81, 2.26], [6.65, 2.2, 5.51], [0.37, 8.83, 6.17], [7.79, 3.16, 0.61], [10.0, 0.93, 6.81], [11.15, 5.45, 5.79], [9.31, 9.14, 2.67], [7.99, 6.32, 4.69], [5.26, 4.82, 4.3], [3.62, 7.48, 11.17], [6.83, 10.19, 7.12], [2.96, 7.23, 5.06], [1.77, 5.04, 2.02], [1.17, 10.05, 0.69], [8.88, 1.7, 3.22], [10.65, 6.92, 10.45], [10.05, 3.82, 9.1], [6.36, 3.86, 8.68], [7.64, 6.75, 8.42], [5.91, 0.88, 2.01], [5.04, 10.51, 10.01], [4.71, 4.36, 0.54], [5.92, 8.76, 3.8], [7.13, 6.87, 0.93]]}}, "density": {"method": "The volume that VASP's r²SCAN+rVV10 gave after the learned potential's quench.", "known_error": "It was 4% from the measured density (root mean square) in 45 oxide glasses and dense films.", "g_per_cm3": 6.64}, "thermal_conductivity": {"method": "Calculated by the harmonic theory of Allen and Feldman, in r²SCAN+rVV10 without spin, by our plane-wave PAW DFT code. That relaxed the cell's atoms again at its volume, to 0.003 eV/Å, and found its force constants by perturbation theory, at 500 eV and Γ. They were interpolated to 4×4×4 wavevectors, with the long-ranged forces of the Born charges. A mode's diffusivity sums its couplings to the others by the heat flux, and we gave that sum's delta function a Gaussian's standard deviation of 1.2 meV, which is four spacings of the lower half of the modes. The modes have Bose–Einstein statistics, and the structure is frozen at every temperature. Anharmonicity, the long free paths of sound waves, any electrons' heat and a film's interfaces are left out.", "known_error": "It usually reads low, and it failed its check on films. For about 55 bulk oxide glasses at room temperature, it gave a median 0.8 of the measured value, and 0.65 to 1.1 for eight in ten. About a quarter of those were measured as diffusivities, which we multiplied by our own heat capacities. For 19 oxide and nitride films the median was 0.8 too, but that range was 0.5 to 1.6, and it predicted the changes between one laboratory's films no better than assuming none. In–Zn and In–Ga–Zn oxides read 0.45 to 0.75, and no oxide of Hf or Zr could be checked. Other temperatures are nearly unchecked, and the cold values can be much lower still, as Si₃N₄'s was at 100 K.", "cautions": ["Some of these results are doubtful; see the notes after them."], "at_300_k_w_per_m_k": 0.673, "along_x_y_and_z_at_300_k_w_per_m_k": [0.641, 0.729, 0.649], "by_temperature_w_per_m_k": {"100 K": 0.362, "150 K": 0.48, "200 K": 0.564, "250 K": 0.626, "300 K": 0.673, "400 K": 0.737, "500 K": 0.776, "600 K": 0.801}, "notes_on_the_results": {"cautions": ["In this cell, some interpolated modes away from Γ are imaginary, and are left out."]}}, "dielectric_response": {"method": "Perturbation theory in r²SCAN+rVV10 by our DFT code, on a shifted 2×2×2 mesh, with the ions' part from the harmonic modes at Γ. One soft mode can dominate that part in a cell.", "known_error": "These weren't themselves checked against measurements. In 356 oxide cells both constants were a median 2% above those of a method in VASP, whose static constant erred by about 25% against measured oxides. That one was 1.6 to 1.8 times too high for five of nine films with much La or Zr, and only 0.4 to 0.6 of the four highest measured constants, those of Nb₂O₅, SrTa₂O₆, LaLuO₃ and a bismuth borate.", "electronic_dielectric_constant": 3.9, "static_dielectric_constant": 16.2, "mean_born_charges_e": {"O": -2.39, "Si": 4.15, "Ta": 6.1}}, "run_times": ["r²SCAN+rVV10 relaxation, perturbation theory with a field and Allen–Feldman sums in our DFT code (99 atoms): 510 s on 16 vCPUs (AMD EPYC)."]}